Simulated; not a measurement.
{"formula": "Sc2Rh", "space_group": "Fd-3m", "property": "optical response and colour of a metal", "method": {"name": "r²SCAN", "program": "dft", "known_error": "In our tests on 21 metals, its reflectance near 633 nm missed the measured one by 4 percentage points in the median, but by 19 to 28 in copper, TiN and AuAl₂, and in an earlier test by 38 in VN."}, "notes": ["The spectrum is that of independent particles, without local fields or spin–orbit coupling. The free electrons' damping isn't calculated, but taken as 0.1 eV. The transitions between bands are smeared by 0.1 eV, and their lifetimes, which would smooth peaks and dips, are left out.", "A reflectance is a flat surface's at normal incidence, and the colour is that of its mirror reflection in daylight. They and ε are means over polarisations. The film is free-standing and has that mean ε, and the sunlight is AM1.5G. The sphere is far smaller than the wavelength, and a value for a range is a mean over photon energy. The dip is the lowest clear local minimum from 390 to 750 nm, and its place is only rough.", "The lowest plasmon is taken as the first energy at which ε₁ rises through zero with an ε₂ under 2, or under 5 if that zero is sharp. The strongest peak of energy loss can lie far higher. Over 8 eV ε₁ often grazes zero, so the plasmon can be many eV wide, and another zero could have counted. Its energy hasn't been tested against measurement."], "structure": {"origin_choice": 2, "cell": {"a": 12.278}, "sites": [["Sc", "16c", 0, 0, 0], ["Sc", "48f", 0.4389, 0.125, 0.125], ["Rh", "32e", 0.2153, 0.2153, 0.2153]], "relaxed_in": "r²SCAN", "starting_structure": "a calculated one from the Alexandria database"}, "values": {"unscreened_plasma_energy_of_free_electrons_eV": 1.49, "lowest_plasmon_eV": 10.45, "interband_onset_eV": null, "reflectance_percent": {"450 nm": 52, "550 nm": 59, "633 nm": 51, "650 nm": 50}, "permittivity_at_633_nm": {"ε1": 7.3, "ε2": 22}, "dip_in_reflectance": {"wavelength_nm": 410, "reflectance_percent": 49}, "interband_ε2": {"0.5 eV": 66, "0.75 eV": 53, "1 eV": 52, "1.25 eV": 29, "1.5 eV": 25, "2 eV": 23, "3 eV": 14, "5 eV": 8.1}, "colour_CIELAB": {"L*": 80, "a*": -5, "b*": 4, "C*": 7}, "sunlight_absorbed_by_an_opaque_piece_percent": 43, "daylight_through_a_10_nm_film_percent": 18, "absorption_of_a_small_sphere_in_water_um2_per_um3": {"400 to 700 nm": 14, "700 to 1350 nm": 4.9}, "mean_interband_ε2_from_800_to_2500_nm": 43}, "ground_state": {"method": "r²SCAN", "program": "dft", "energy_above_hull_meV_per_atom": 28, "magnetic_order": "none"}, "notes_on_the_results": {"notes": ["The mean ε₁ first rises through zero at 1.32 eV, but with an ε₂ of 27 that is too damped to count as a plasmon. The lowest zero that is sharp, or has little loss, is the plasmon at 10.45 eV.", "Up to 8 eV, the mean ε₂ of the transitions between bands has a local peak of 28 at 2.2 eV. It is already over 1 at 0.3 eV, the lowest energy that is looked at, so no onset is given. A clear window, in which it stays under 1 just above the plasmon, is looked for only where the plasmon lies under 5 eV.", "The absorption of a small sphere of it in water has no strong, clear peak between 0.5 and 5 eV, but rises to 66 μm² per μm³ by 5 eV. The sphere's plasmon needs ε₁ near −3.5 and a small ε₂."]}, "run_times": {"this_property": ["r²SCAN single point with independent-particle optics (24 atoms, 5×5×5 k-mesh, 410 bands, k·p interpolation between the k-points): 2.7 min on 4 vCPUs (Intel Xeon)."]}}